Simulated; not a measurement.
{"formula": "Sr2PdTiO6", "space_group": "I4/m", "property": "Seebeck coefficient against doping and temperature", "of": {"carriers": "holes"}, "method": {"name": "Boltzmann equation at a constant relaxation time, on r²SCAN's bands with spin–orbit coupling", "program": "The DFT code and BoltzTraP2 26.3.1", "known_error": "In our tests on 18 doped crystals with gaps under 1 eV in r²SCAN, it missed 76 measured coefficients by 24 μV/K in the median, and nine in ten by under 100."}, "notes": ["BoltzTraP2 interpolated the bands from 451 k-points that symmetry leaves distinct, and misses further points near the edges by about 1 meV.", "Each mass is that of one parabolic band with as many holes and the same conductivity or Seebeck coefficient. Those are of the holes alone, and count the undoped crystal's own among them.", "The values without an axis are for grains of all orientations side by side.", "While one sign of carrier conducts, the coefficient depends on how the relaxation time changes with energy, and not on its length. The second set of values has scattering in proportion to the density of states, which in doped crystals missed measurements by more, nearly always falling short, and sometimes had the wrong sign.", "Doping only moves the Fermi level in the static crystal's bands, which is crude at 10²¹ per cm³. Phonon drag and polarons are left out, and whether the crystal can be so doped or so heated isn't calculated."], "caution": "Some of these results are doubtful; see the notes after them.", "values": {"net_doping_per_cm3": [1e+18, 1e+19, 1e+20, 1e+21], "seebeck_coefficient_microvolt_per_K": {"300 K": [735, 537, 343, 166], "600 K": [823, 636, 438, 245], "900 K": [-366, 516, 479, 284]}, "seebeck_coefficient_with_scattering_by_density_of_states_microvolt_per_K": {"300 K": [615, 418, 233, 111], "600 K": [693, 569, 374, 200], "900 K": [-600, -26, 428, 252]}, "seebeck_coefficient_by_axis_microvolt_per_K": {"a": {"300 K": [738, 540, 348, 178], "600 K": [833, 651, 454, 261], "900 K": [-423, 479, 490, 295]}, "c": {"300 K": [732, 534, 339, 153], "600 K": [812, 617, 419, 225], "900 K": [-194, 573, 463, 268]}}, "conductivity_over_relaxation_time_1e18_per_ohm_m_s": {"300 K": [0.0093, 0.093, 0.92, 8.8], "600 K": [0.0086, 0.085, 0.85, 8.4], "900 K": [0.069, 0.093, 0.82, 8.1]}, "conductivity_over_relaxation_time_by_axis_1e18_per_ohm_m_s": {"a": {"300 K": [0.0071, 0.07, 0.7, 6.7], "600 K": [0.0071, 0.071, 0.71, 7.1], "900 K": [0.077, 0.086, 0.73, 7.3]}, "c": {"300 K": [0.014, 0.14, 1.4, 13], "600 K": [0.011, 0.11, 1.1, 11], "900 K": [0.052, 0.11, 1.0, 9.8]}}, "undoped_seebeck_coefficient_microvolt_per_K": {"600 K": -721, "900 K": -496}, "undoped_seebeck_coefficient_with_scattering_by_density_of_states_microvolt_per_K": {"600 K": -868, "900 K": -596}, "undoped_seebeck_coefficient_by_axis_microvolt_per_K": {"a": {"600 K": -785, "900 K": -522}, "c": {"600 K": -404, "900 K": -406}}, "undoped_conductivity_over_relaxation_time_1e18_per_ohm_m_s": {"600 K": 0.0019, "900 K": 0.088}, "undoped_conductivity_over_relaxation_time_by_axis_1e18_per_ohm_m_s": {"a": {"600 K": 0.0024, "900 K": 0.1}, "c": {"600 K": 0.00097, "900 K": 0.06}}, "undoped_carriers_of_each_sign_per_cm3": {"600 K": 2.6e+16, "900 K": 1.3e+18}, "fermi_level_below_the_valence_band_top_eV": {"300 K": [-0.14, -0.08, -0.02, 0.06], "600 K": [-0.36, -0.24, -0.12, 0.01], "900 K": [-0.54, -0.41, -0.23, -0.04]}, "conductivity_mass_in_electron_masses": {"300 K": [3.0, 3.0, 3.0, 3.2], "600 K": [3.3, 3.3, 3.3, 3.4], "900 K": [3.4, 3.4, 3.4, 3.5]}, "seebeck_mass_in_electron_masses": {"300 K": [6.5, 6.5, 6.7, 7.1], "600 K": [7.0, 7.0, 7.0, 7.0], "900 K": [6.5, 6.5, 6.5, 6.4]}, "highest_power_factor_over_relaxation_time_1e10_W_per_m_K2_s": {"300 K": 24, "600 K": 50, "900 K": 66}, "doping_at_that_power_factor_per_cm3": {"300 K": 1e+21, "600 K": 1e+21, "900 K": 1e+21}, "seebeck_coefficient_at_that_power_factor_microvolt_per_K": {"300 K": 166, "600 K": 245, "900 K": 284}, "gap_of_these_bands_eV": 1.0}, "structure": {"cell": {"a": 5.511, "c": 7.886}, "sites": [["Sr", "4d", 0, 0.5, 0.25], ["Pd", "2a", 0, 0, 0], ["Ti", "2b", 0, 0, 0.5], ["O", "4e", 0, 0, 0.2524], ["O", "8h", 0.2202, 0.2856, 0]], "relaxed_in": "r²SCAN", "starting_structure": "a calculated one, made by putting other elements into a structure from the Materials Project or the Crystallography Open Database and relaxing it with the learned potential PET-OMat"}, "ground_state": {"method": "r²SCAN", "program": "dft", "energy_above_hull_meV_per_atom": 4, "magnetic_order": "none"}, "notes_on_the_results": {"notes": ["The undoped crystal's own electrons and holes change the coefficient by 10 μV/K or more up to 10¹⁸ per cm³ at 600 K and up to 10¹⁹ at 900 K, and the second set's often at heavier doping and lower temperature too. Those values, of which some even have their sign reversed, hang on the gap, and on giving electrons and holes the same relaxation time. r²SCAN usually makes a gap too narrow. HSE06 gives these bands a gap of 2.27 eV.", "The bands have a gap of 1.00 eV, against a gap of 1.04 eV without spin–orbit coupling.", "Within 0.3 eV of their top, the valence bands have maxima at the zone-boundary point k = (0, 0, 1) (one valley), at the zone-boundary point k = (0.5, 0.5, 0) (2 valleys, 0.03 eV lower), at the zone-boundary point k = (0, 0, 1) (one valley, 0.11 eV lower) and at the zone-boundary point k = (0.5, 0.5, 0) (2 valleys, 0.18 eV lower). Here k is in the reciprocal axes of the conventional cell. Valleys with a barrier of under 15 meV between them count as one.", "The undoped values hang on the gap, and the coefficient above all on the assumption that electrons and holes have the same relaxation time. At 600 K they hold only for a perfect crystal, since a real one's defects can outnumber so few carriers. At 600 K the coefficient can be tens of μV/K off, since the sums count no state over 18 kT from the Fermi level. At 300 K the gap is too wide for the sums to give them.", "The highest power factor is sought among the dopings of 10¹⁷ to 10²¹ per cm³ that give the coefficient the carriers' own sign, and leave the Fermi level within 0.5 eV of the gap. At 300, 600 and 900 K it is still rising at one of those limits.", "The remaining notes are on the crystal's structure and ground state.", "In our tests on compounds of Rh, Ir, Pd, Pt or Au with oxygen or a halogen, so narrow a gap in r²SCAN was typically 45 to 65% narrower than HSE06's, which may itself be too wide."]}, "run_times": {"this_property": ["r²SCAN+SOC single point with band energies, 3 runs (10 atoms, 4×4×4 k-mesh): from 9 s (bands at 48 k-points) to 25 s (bands at 232 k-points) on 16 vCPUs (AMD EPYC), summing to 58 s.", "BoltzTraP2, band interpolation and Boltzmann transport (10 atoms, 9 bands, 451 irreducible k-points): 8 s on 4 vCPUs (AMD EPYC).", "BoltzTraP2, band interpolation and search for valleys (10 atoms, 9 bands, 451 irreducible k-points): 4 s on 4 vCPUs (AMD EPYC).", "Together these used 16 vCPU-minutes."]}}